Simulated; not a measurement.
{"formula": "Rb2Pt(CO3)2", "space_group": "C2/m", "property": "Bader charges", "method": {"name": "r²SCAN, with Bader's analysis of the density", "program": "our DFT code", "known_error": "In our tests on over 100 crystals, our DFT code's and VASP's mean charges of an element differed by 0.01 e in the median, and by about 0.3 e at most, in perchlorates, where our DFT code's match a calculation with all the electrons."}, "notes": ["Sites are numbered by element in the order of the structure's list, and are given only where an element's atoms differ by 0.05 e or more.", "A Bader charge is not an oxidation state: in a salt it's usually smaller, and in an alloy it also counts how the atoms share the space.", "Our own script averages the atoms' charges, and gives any maximum of the density on a bond between two like atoms of a non-metal or metalloid to those atoms.", "The values leave out spin–orbit coupling.", "The remaining notes are on the crystal's structure and ground state.", "In our tests on compounds of Rh, Ir, Pd, Pt or Au with oxygen or a halogen, the gap in r²SCAN was typically 30 to 50% narrower than HSE06's, which may itself be too wide."], "values": {"mean_charges_e": {"Rb": 0.89, "Pt": 0.91, "C": 2.32, "O": -1.22}, "charges_of_unlike_sites_e": {"O1": -1.31, "O2": -1.18}, "mean_basin_volumes_Å3": {"Rb": 26.0, "Pt": 22.3, "C": 3.1, "O": 15.0}}, "structure": {"cell": {"a": 12.024, "b": 5.055, "c": 6.348, "beta": 116.38}, "sites": [["Rb", "4i", 0.1934, 0, 0.7079], ["Pt", "2a", 0, 0, 0], ["C", "4i", 0.4984, 0, 0.7766], ["O", "4i", 0.3899, 0, 0.1761], ["O", "8j", 0.0677, 0.2823, 0.2541]], "relaxed_in": "r²SCAN", "starting_structure": "a calculated one from the Alexandria database"}, "ground_state": {"method": "r²SCAN", "program": "our DFT code", "energy_above_hull_meV_per_atom": 21, "magnetic_order": "none"}, "run_times": {"this_property": ["Our DFT code, r²SCAN single point with Bader charges (11 atoms, 240 k-points): 24 s on 4 vCPUs (Intel Xeon)."]}}